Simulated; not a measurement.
{"formula": "ScCu2Si", "space_group": "Cmcm", "property": "orbital make-up of the electronic states", "method": {"name": "r²SCAN, with Löwdin's projections of the states", "program": "our DFT code", "known_error": "In our tests on 61 crystals, our DFT code and VASP agreed within 0.05 eV on a centre and 1 point on a share nine times in ten, but another choice of orbitals often changes a share by 10 to 60% of itself, and typically moves a centre by 0.1 eV, or by 0.3 for an early metal's d and 0.7 for a metal's p."}, "notes": ["Our DFT code projects the states on free atoms' orbitals, made orthogonal by Löwdin's method, and our own script averages over energy, so counts and shares are approximate.", "A shell's centre is the mean energy of the middle 80% of its filled states, over all its element's atoms, and its marks are the means around their 10% and 90% points. Its count includes its share of the bonds, so a formally empty shell has one too.", "Energies are from the Fermi level, and states are counted down to −12 eV, or −17 for Sc 3d and Si 3p. A shell may have gaps between its marks, so its centre is a mean and needn't be a level. Weight in a distant band can pull a mark far out, and the centre too.", "Densities of states are of both spins, and are converged to about 5%, except beside narrow peaks and in dips. Those at the Fermi level are averaged over about 0.1 eV, so beside a steep edge they take in its tail.", "The rest of the states lies in shells that aren't named, such as most elements' outer s, or in no orbital, as between the atoms. Most metals' empty p shells aren't projected on, so their neighbours' counts and shares take in part of that weight.", "The d shell of Sc is wide enough to take in part of the neighbours' states, so its weight in the filled states and at the Fermi level can be too high."], "structure": {"cell": {"a": 3.861, "b": 9.459, "c": 6.344}, "sites": [["Sc", "4c", 0, 0.0746, 0.25], ["Cu", "8f", 0, 0.3666, 0.0551], ["Si", "4c", 0, 0.7874, 0.25]], "relaxed_in": "r²SCAN", "starting_structure": "a calculated one from the Alexandria database"}, "values": {"filled_shells": {"Sc 3d": {"electrons_per_atom": 2.0, "centre_eV": -2.04, "lower_mark_eV": -5.9, "upper_mark_eV": -0.2}, "Cu 3d": {"electrons_per_atom": 9.7, "centre_eV": -3.45, "lower_mark_eV": -4.5, "upper_mark_eV": -2.3}, "Si 3p": {"electrons_per_atom": 3.5, "centre_eV": -3.37, "lower_mark_eV": -6.1, "upper_mark_eV": -0.6}}, "states_at_the_fermi_level_per_eV_per_atom": 0.39, "mean_states_per_eV_per_atom_in_ranges_from_the_fermi_level": {"−1.5 to 0 eV": 0.54, "−0.3 to 0 eV": 0.56, "0 to 0.3 eV": 0.31, "0 to 1.5 eV": 0.34}, "shares_at_the_fermi_level_percent": {"Sc 3d": 40, "Si 3p": 27, "Cu 3d": 17, "the rest": 16}, "states_at_the_fermi_level_per_eV_per_atom_of_its_element": {"Sc 3d": 0.63, "Cu 3d": 0.13, "Si 3p": 0.42}}, "ground_state": {"method": "r²SCAN", "program": "our DFT code", "energy_above_hull_meV_per_atom": 55, "magnetic_order": "none"}, "notes_on_the_results": {"notes": ["Within 1.5 eV of the Fermi level the density of states, per eV and atom and averaged over about 0.1 eV, is highest (0.91) at the upper end of that range. Within 1.5 eV of the Fermi level it is lowest (0.17) at +0.80 eV."]}, "run_times": {"this_property": ["Our DFT code, r²SCAN single point with density of states (8 atoms, 600 k-points, 3,564-point k-mesh for the density of states): 28 s on 16 vCPUs (AMD EPYC)."]}}